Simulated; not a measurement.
{"formula": "Ni12Pt2Ge7", "space_group": "P-6", "property": "orbital make-up of the electronic states", "method": {"name": "r²SCAN, with Löwdin's projections of the states", "program": "our DFT code", "known_error": "In our tests on 61 crystals, our DFT code and VASP agreed within 0.05 eV on a centre and 1 point on a share nine times in ten, but another choice of orbitals often changes a share by 10 to 60% of itself, and typically moves a centre by 0.1 eV, or by 0.3 for an early metal's d and 0.7 for a metal's p."}, "notes": ["Our DFT code projects the states on free atoms' orbitals, made orthogonal by Löwdin's method, and our own script averages over energy, so counts and shares are approximate.", "A shell's centre is the mean energy of the middle 80% of its filled states, over all its element's atoms, and its marks are the means around their 10% and 90% points. Its count includes its share of the bonds, so a formally empty shell has one too.", "Energies are from the Fermi level, and states are counted down to −12 eV, or −17 for Ge 4s and Ge 4p. A shell may have gaps between its marks, so its centre is a mean and needn't be a level. Weight in a distant band can pull a mark far out, and the centre too.", "Densities of states are of both spins, and are converged to about 5%, except beside narrow peaks and in dips. Those at the Fermi level are averaged over about 0.1 eV, so beside a steep edge they take in its tail.", "The rest of the states lies in shells that aren't named, such as most elements' outer s, or in no orbital, as between the atoms. Most metals' empty p shells aren't projected on, so their neighbours' counts and shares take in part of that weight.", "These states are calculated without spin–orbit coupling, which would split Pt 5d."], "structure": {"cell": {"a": 10.087, "c": 2.913}, "sites": [["Ni", "3j", 0.1193, 0.4112, 0], ["Ni", "3j", 0.409, 0.2446, 0], ["Ni", "3k", 0.0479, 0.7908, 0.5], ["Ni", "3k", 0.5145, 0.1007, 0.5], ["Pt", "1a", 0, 0, 0], ["Pt", "1d", "1/3", "2/3", 0.5], ["Ge", "1e", "2/3", "1/3", 0], ["Ge", "3j", 0.0868, 0.624, 0], ["Ge", "3k", 0.2468, 0.0426, 0.5]], "relaxed_in": "r²SCAN", "starting_structure": "a calculated one from the Alexandria database"}, "values": {"filled_shells": {"Ni 3d": {"electrons_per_atom": 8.9, "centre_eV": -1.93, "lower_mark_eV": -3.9, "upper_mark_eV": -0.7}, "Pt 5d": {"electrons_per_atom": 9.1, "centre_eV": -3.5, "lower_mark_eV": -5.9, "upper_mark_eV": -1.1}, "Ge 4s": {"electrons_per_atom": 1.4, "centre_eV": -9.83, "lower_mark_eV": -11.9, "upper_mark_eV": -4.1}, "Ge 4p": {"electrons_per_atom": 3.0, "centre_eV": -4.69, "lower_mark_eV": -7.7, "upper_mark_eV": -1.6}}, "states_at_the_fermi_level_per_eV_per_atom": 0.36, "mean_states_per_eV_per_atom_in_ranges_from_the_fermi_level": {"−1.5 to 0 eV": 1.56, "−0.3 to 0 eV": 0.54, "0 to 0.3 eV": 0.31, "0 to 1.5 eV": 0.32}, "shares_at_the_fermi_level_percent": {"Ni 3d": 62, "Ge 4p": 19, "Pt 5d": 7, "Ge 4s": 6, "the rest": 7}, "states_at_the_fermi_level_per_eV_per_atom_of_its_element": {"Ni 3d": 0.38, "Pt 5d": 0.25, "Ge 4s": 0.062, "Ge 4p": 0.2}}, "ground_state": {"method": "r²SCAN", "program": "our DFT code", "energy_above_hull_meV_per_atom": 50, "magnetic_order": "none"}, "notes_on_the_results": {"notes": ["Within 1.5 eV of the Fermi level the density of states, per eV and atom and averaged over about 0.1 eV, is highest (3.04) at −1.10 eV. It stays above half of that from −1.38 to −0.73 eV. Within 1.5 eV of the Fermi level it is lowest (0.24) at +0.80 eV."]}, "run_times": {"this_property": ["Our DFT code, r²SCAN single point with density of states (21 atoms, 192 k-points, 1,408-point k-mesh for the density of states): 2.8 min on 16 vCPUs (Intel Xeon)."]}}